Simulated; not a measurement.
{"formula": "CaBe2Ge2", "space_group": "P4/nmm", "property": "plasma frequency and Fermi velocity", "method": {"name": "r²SCAN", "program": "The DFT code and BoltzTraP2 26.3.1", "known_error": "In our tests on 28 metals, its plasma frequencies missed the measured ones by 13% in the median and were mostly too high, most of all in the magnets Fe and FeSn, at 1.7 and 2.6 times the measured."}, "notes": ["BoltzTraP2 interpolated the bands from 2023 irreducible k-points. The sums over the Fermi surface are at 300 K, without spin–orbit coupling. The plasma frequency is Drude's, unscreened. All electrons are taken to have one mean free path λ, which isn't calculated. Correlations that make electrons heavier are left out."], "values": {"plasma_frequency_eV": 5.38, "rms_fermi_velocity_1e5_m_per_s": 11.6, "resistivity_times_mean_free_path_1e-16_ohm_m2": 21.4, "lowest_plasma_frequency_eV": 1.82, "highest_plasma_frequency_eV": 6.46, "resistivity_times_mean_free_path_along_best_axis_1e-16_ohm_m2": 15.1, "resistivity_times_mean_free_path_along_worst_axis_1e-16_ohm_m2": 127}, "structure": {"origin_choice": 2, "cell": {"a": 4.01, "c": 9.846}, "sites": [["Ca", "2c", 0.25, 0.25, 0.2453], ["Be", "2a", 0.75, 0.25, 0], ["Be", "2c", 0.25, 0.25, 0.6352], ["Ge", "2b", 0.75, 0.25, 0.5], ["Ge", "2c", 0.25, 0.25, 0.8677]], "relaxed_in": "r²SCAN", "starting_structure": "a measured one from the Crystallography Open Database"}, "ground_state": {"method": "r²SCAN", "program": "dft", "energy_above_hull_meV_per_atom": 28, "magnetic_order": "none"}, "notes_on_the_results": {"notes": ["The plasma frequency is 6.46 eV in the ab plane and 1.82 along c, with a root mean square of 5.38. On their own k-mesh, these sums have 0.13 states per eV and atom at the Fermi level.", "The resistivity times λ is 15.1 × 10⁻¹⁶ Ω m² in the ab plane and 127 along c, with a harmonic mean of 21.4."]}, "run_times": {"this_property": ["r²SCAN single point with band energies (10 atoms, 294 k-points, bands at 56 k-points): 18 s on 4 vCPUs (AMD EPYC).", "r²SCAN single point with band energies, 8 runs (10 atoms, 294 k-points): from 8 s (bands at 135 k-points) to 24 s (bands at 2,023 k-points) on 16 vCPUs (AMD EPYC), summing to 2.0 min.", "BoltzTraP2, band interpolation and Boltzmann transport, 5 runs (10 atoms, 5 bands): from 9 s (56 irreducible k-points) to 39 s (2,023 irreducible k-points) on 4 vCPUs (Intel Xeon), summing to 87 s.", "Together these used 40 vCPU-minutes."]}}